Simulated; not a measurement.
{"material": "HfAl₃ on AlGaN₂(0001)", "family": "contacts to nitride semiconductors", "design": {"semiconductor": "AlGaN2", "face": "(0001)", "contact": "HfAl3"}, "name": "HfAl₃ on AlGaN₂(0001)", "semiconductor": "AlGaN2", "semiconductor_face": "(0001)", "contact": "HfAl3", "contact_structure": "D0₂₃", "contact_space_group": "I4/mmm", "spin": "none, so any magnetic order is left out", "terminating_element": null, "segregated_element": null, "method": "Periodic cells of alternating semiconductor and contact, each with two interfaces and its own orientation of the contact, which takes the strain. The learned potential PET-MAD chose each cell's endings and arrangement. Our DFT code then relaxed all but the semiconductor's middle in r²SCAN (PAW, 480 eV). A barrier joins r²SCAN's Fermi level to the bulk's HSE06 band edges through the electrostatic potential in that middle, with spin–orbit coupling in the valence edge. It is the named face's, and the interface energy is the mean of that face's and the opposite one's. The interface energy is against the bulk semiconductor and the strained contact, whose strain energy is the learned potential's, at the chemical potentials given, which are in the middle of any range that is left free, and against the pure element for any added atoms. That with no reservoir has each cell at the potentials that favour it least, of those that the two crystals allow with the difference between the two mixed elements held as given. A relaxation has settled once its forces are under 0.12 eV/Å and the next step promises under 0.03 eV, or once they are under 0.35 eV/Å and two steps have gained under 0.03 eV.", "check_against_measurements": {"summary": "This method failed its comparison with measurements on such contacts. Against published electron barriers of 13 contacts on GaN and AlN, it was 1.16 eV off (root mean square), though studies of n-type and p-type layers differ by more than that among themselves. Within one study, the difference between two contacts was 1.00 eV off, which is worse than the 0.42 eV of predicting none. AlGaN₂, BN, most compounds and interface energies are unchecked. That comparison came before the search was made to favour stoichiometric faces, and a rerun of most of its cases was still worse than predicting none. The calculated gaps of GaN and AlN are 3.15 and 5.61 eV, against a measured 3.43 (Liu et al., MRS Proceedings) and 6.02 (Physical Review B 82, 075208, 2010). So these values are this method's, and aren't known to be a real contact's.", "properties": {}}, "notes": ["with one cell, the barrier is that of the arrangement found, and another search could give a different one", "across this face the ordered alloy is a stack of pure planes, and each face is tried with only three of its four endings, so which parent compound's layer the contact meets, and a surplus of up to a plane, needn't be a preference", "on this polar face the barrier is rough, as the potential's slope in the semiconductor's middle is followed in a straight line to the face", "every interface is clean and at 0 K; the search lets the outer 3 to 4 Å of each crystal mix, which for a reactive metal can take up most or all of the contact, as that may be only 11 Å thick", "the search is short and can miss the lowest arrangement, and the barriers have no image lowering or band bending", "the k-mesh is shifted to leave out the zone's centre, so states at a band's very edge aren't sampled; a negative barrier means that the Fermi level lies in the band, and its size is rough", "VASP supplied the band edges' small steps from the k-mesh to the true extrema, and the spin–orbit shift", "the two mixed elements' chemical potentials differ as the energies of formation of AlN and GaN do, or as nearly as the contact allows", "in choosing the cells, any more or less N than a stoichiometric face has was priced at whichever end of the semiconductor's range of chemical potentials favours it least", "AlGaN₂ is an ordered crystal, which stands for the alloy with equal parts", "the search could add or remove outer atoms, so the element that meets the contact needn't be the one that usually ends this face"], "electron_barrier_eV": 1.3, "hole_barrier_eV": 2.88, "hse06_band_gap_eV": 4.18, "interface_energy_J_per_m2": 0.61, "interface_energy_with_no_reservoir_J_per_m2": 0.61, "values_are": "means over the cells", "cells_without_a_result": 0, "barrier_standard_error_eV": 0.27, "barrier_standard_error_is": "from the 0.27 eV by which such a contact's cells usually scatter", "chemical_potentials_against_the_elements_eV": {"Al": -0.59, "Ga": 0.0, "N": -1.98, "Hf": 0.0}, "cells": [{"contact_face": "(001)", "contact_strains_percent": [-3.1, -6.7], "area_angstrom2": 42.8, "formula": "Al48Ga20Hf12N46", "electron_barrier_eV": 1.3, "hole_barrier_eV": 2.88, "interface_energy_J_per_m2": 0.61, "rough_electron_barrier_at_the_opposite_face_eV": 1.29, "k_mesh": [6, 4, 1], "largest_force_eV_per_angstrom": 0.099, "relaxation_settled": true, "thickest_mixed_layer_angstrom": 0.3, "contact_atoms": 40, "contact_atoms_over_3.6_angstrom_from_the_semiconductors": 21, "structure_from_the_learned_potential": {"lattice_angstrom": [[0.0, 5.448, 0.0], [-7.864, -2.724, 0.0], [1.183, -2.011, 36.941]], "species": ["Al", "Al", "Al", "Al", "Al", "Al", "N", "Hf", "Hf", "Hf", "Al", "Al", "N", "N", "N", "N", "N", "Ga", "Ga", "Ga", "Ga", "Ga", "N", "N", "N", "N", "N", "Al", "Al", "Al", "Al", "Al", "N", "N", "N", "N", "N", "Ga", "Ga", "Ga", "Ga", "Ga", "N", "N", "N", "N", "N", "Al", "Al", "Al", "Al", "Al", "N", "N", "N", "N", "N", "Ga", "Ga", "Ga", "Ga", "Ga", "N", "N", "N", "N", "N", "Al", "Al", "Al", "Al", "Al", "N", "N", "N", "N", "N", "Ga", "Ga", "Ga", "Ga", "Ga", "N", "N", "N", "N", "N", "Al", "Al", "Al", "Al", "Al", "N", "N", "N", "N", "N", "Al", "Al", "Hf", "Hf", "Hf", "Al", "Al", "Al", "Al", "Al", "Al", "Hf", "Hf", "Hf", "Al", "Al", "Al", "Al", "Al", "Al", "Al", "Al", "Al", "Al", "Al", "Al", "Hf", "Hf", "Hf"], "cartesian_positions_angstrom": [[-5.964, -1.403, -15.025], [-3.451, 1.416, -15.016], [-6.03, 1.359, -14.973], [-3.385, 4.105, -14.957], [-0.774, 4.092, -14.91], [-0.776, 1.37, -14.853], [-0.782, 1.373, -12.883], [-4.716, 2.717, -12.72], [-6.778, -0.175, -12.652], [-2.64, 0.194, -12.629], [-7.63, 2.53, -12.356], [-1.804, 2.938, -12.353], [-4.721, 2.714, -10.607], [-6.323, -0.02, -10.604], [-3.115, 0.022, -10.591], [-1.568, 2.743, -10.453], [-0.0, 5.436, -10.454], [-4.715, -0.901, -9.934], [-6.282, 1.8, -9.851], [-3.153, 1.833, -9.845], [-0.022, 1.797, -9.8], [-1.563, 4.54, -9.785], [-4.717, -0.907, -7.971], [-6.281, 1.807, -7.914], [-3.152, 1.815, -7.911], [-7.86, -0.908, -7.878], [-1.579, 4.545, -7.866], [-4.719, 2.731, -7.324], [-6.279, -0.004, -7.314], [-3.158, 0.001, -7.311], [-7.856, 2.72, -7.297], [-1.578, 2.722, -7.296], [-6.286, -0.0, -5.438], [-3.154, 0.001, -5.435], [-4.72, 2.731, -5.445], [0.003, -0.002, -5.425], [-1.576, 2.722, -5.424], [-7.861, -0.907, -4.75], [-4.719, -0.908, -4.747], [-6.287, 1.816, -4.751], [-1.576, 4.542, -4.751], [-3.151, 1.817, -4.751], [-7.864, -0.908, -2.798], [-4.718, -0.908, -2.798], [-6.291, 1.816, -2.798], [-1.573, 4.54, -2.798], [-3.145, 1.816, -2.798], [-6.291, 0.0, -2.226], [-3.145, 0.0, -2.226], [-4.718, 2.724, -2.226], [0.0, 0.0, -2.226], [-1.573, 2.724, -2.226], [-6.291, 0.0, -0.334], [-3.145, 0.0, -0.334], [-4.718, 2.724, -0.334], [0.0, 0.0, -0.334], [-1.573, 2.724, -0.334], [-7.864, -0.908, 0.334], [-4.718, -0.908, 0.334], [-6.291, 1.816, 0.334], [-1.573, 4.54, 0.334], [-3.145, 1.816, 0.334], [-7.864, -0.908, 2.3], [-4.718, -0.908, 2.3], [-6.291, 1.816, 2.3], [-1.573, 4.54, 2.3], [-3.145, 1.816, 2.3], [-6.291, 0.0, 2.872], [-3.145, 0.0, 2.872], [-4.718, 2.724, 2.872], [0.0, 0.0, 2.872], [-1.573, 2.724, 2.872], [-6.292, -0.002, 4.775], [-3.144, 0.003, 4.779], [-4.715, 2.726, 4.776], [-0.002, -0.002, 4.774], [-1.577, 2.726, 4.776], [-7.869, -0.909, 5.414], [-4.716, -0.906, 5.417], [-6.289, 1.816, 5.41], [-1.572, 4.54, 5.422], [-3.145, 1.818, 5.427], [-6.282, 1.813, 7.387], [-0.011, 1.812, 7.392], [-4.711, -0.902, 7.405], [-1.57, 4.538, 7.409], [-3.147, 1.819, 7.421], [-6.303, -0.008, 7.924], [-7.85, 2.719, 7.937], [-3.134, -0.0, 7.952], [-4.724, 2.734, 7.947], [-1.574, 2.726, 7.964], [-6.375, -0.052, 9.838], [-7.771, 2.671, 9.847], [-4.782, 2.771, 9.876], [-1.543, 2.759, 9.894], [-3.11, 0.019, 9.898], [-7.852, 0.896, 10.538], [-6.311, -1.807, 10.59], [-4.787, 0.887, 10.734], [-1.449, 0.89, 10.851], [-3.17, 3.596, 10.924], [-7.471, -0.684, 13.08], [-7.404, 2.017, 13.102], [-4.808, -0.64, 13.186], [-2.179, -0.59, 13.266], [-2.247, 2.125, 13.274], [-4.805, 2.086, 13.282], [-6.153, 0.696, 15.339], [-0.888, 0.726, 15.358], [-3.519, 3.469, 15.382], [-6.14, -2.02, 15.327], [-0.897, 3.45, 15.384], [-3.522, 0.741, 15.433], [-7.453, -0.648, 17.606], [-2.201, -0.631, 17.606], [-4.836, 2.083, 17.598], [-4.842, -0.646, 17.602], [-7.448, 2.08, 17.604], [-2.202, 2.093, 17.61], [-6.139, 0.702, 19.824], [-0.903, 0.74, 19.85], [-3.52, 3.446, 19.778], [-6.15, -2.024, 19.874], [-0.89, 3.466, 19.882], [-3.52, 0.722, 19.825]]}, "structure_relaxed_in_r2scan": {"lattice_angstrom": [[0.0, 5.448, 0.0], [-7.864, -2.724, 0.0], [1.106, -2.046, 36.952]], "species": ["Al", "Al", "Al", "Al", "Al", "Al", "N", "Hf", "Hf", "Hf", "Al", "Al", "N", "N", "N", "N", "N", "Ga", "Ga", "Ga", "Ga", "Ga", "N", "N", "N", "N", "N", "Al", "Al", "Al", "Al", "Al", "N", "N", "N", "N", "N", "Ga", "Ga", "Ga", "Ga", "Ga", "N", "N", "N", "N", "N", "Al", "Al", "Al", "Al", "Al", "N", "N", "N", "N", "N", "Ga", "Ga", "Ga", "Ga", "Ga", "N", "N", "N", "N", "N", "Al", "Al", "Al", "Al", "Al", "N", "N", "N", "N", "N", "Ga", "Ga", "Ga", "Ga", "Ga", "N", "N", "N", "N", "N", "Al", "Al", "Al", "Al", "Al", "N", "N", "N", "N", "N", "Al", "Al", "Hf", "Hf", "Hf", "Al", "Al", "Al", "Al", "Al", "Al", "Hf", "Hf", "Hf", "Al", "Al", "Al", "Al", "Al", "Al", "Al", "Al", "Al", "Al", "Al", "Al", "Hf", "Hf", "Hf"], "cartesian_positions_angstrom": [[-5.971, -1.409, -15.047], [-3.427, 1.425, -15.04], [-6.014, 1.373, -14.982], [-3.376, 4.096, -14.954], [-0.762, 4.1, -14.882], [-0.766, 1.38, -14.844], [-0.776, 1.386, -12.882], [-4.715, 2.717, -12.772], [-6.722, -0.132, -12.664], [-2.692, 0.184, -12.622], [-7.611, 2.578, -12.322], [-1.82, 2.916, -12.329], [-4.727, 2.714, -10.578], [-6.328, -0.017, -10.581], [-3.124, 0.029, -10.563], [-1.563, 2.756, -10.43], [-0.012, 5.437, -10.426], [-4.722, -0.908, -9.947], [-6.279, 1.806, -9.864], [-3.163, 1.848, -9.862], [-0.019, 1.806, -9.809], [-1.576, 4.552, -9.786], [-4.72, -0.908, -7.947], [-6.286, 1.805, -7.896], [-3.152, 1.814, -7.896], [-7.86, -0.908, -7.864], [-1.585, 4.546, -7.849], [-4.721, 2.729, -7.331], [-6.281, -0.004, -7.318], [-3.162, 0.002, -7.315], [-7.858, 2.718, -7.306], [-1.579, 2.721, -7.305], [-6.287, -0.002, -5.426], [-3.154, 0.001, -5.423], [-4.72, 2.729, -5.434], [0.002, -0.003, -5.417], [-1.576, 2.721, -5.416], [-7.862, -0.909, -4.759], [-4.72, -0.91, -4.755], [-6.288, 1.815, -4.76], [-1.576, 4.54, -4.761], [-3.151, 1.817, -4.759], [-7.864, -0.908, -2.798], [-4.718, -0.908, -2.798], [-6.291, 1.816, -2.798], [-1.573, 4.54, -2.798], [-3.145, 1.816, -2.798], [-6.291, 0.0, -2.226], [-3.145, 0.0, -2.226], [-4.718, 2.724, -2.226], [0.0, 0.0, -2.226], [-1.573, 2.724, -2.226], [-6.291, 0.0, -0.334], [-3.145, 0.0, -0.334], [-4.718, 2.724, -0.334], [0.0, 0.0, -0.334], [-1.573, 2.724, -0.334], [-7.864, -0.908, 0.334], [-4.718, -0.908, 0.334], [-6.291, 1.816, 0.334], [-1.573, 4.54, 0.334], [-3.145, 1.816, 0.334], [-7.864, -0.908, 2.3], [-4.718, -0.908, 2.3], [-6.291, 1.816, 2.3], [-1.573, 4.54, 2.3], [-3.145, 1.816, 2.3], [-6.291, 0.0, 2.872], [-3.145, 0.0, 2.872], [-4.718, 2.724, 2.872], [0.0, 0.0, 2.872], [-1.573, 2.724, 2.872], [-6.282, -0.0, 4.765], [-3.132, 0.008, 4.77], [-4.703, 2.73, 4.767], [0.009, 0.002, 4.764], [-1.566, 2.729, 4.766], [-7.859, -0.905, 5.422], [-4.704, -0.901, 5.425], [-6.277, 1.819, 5.415], [-1.561, 4.542, 5.432], [-3.133, 1.822, 5.438], [-6.26, 1.819, 7.369], [0.008, 1.819, 7.38], [-4.691, -0.891, 7.391], [-1.546, 4.545, 7.399], [-3.125, 1.83, 7.412], [-6.282, 0.002, 7.935], [-7.825, 2.727, 7.952], [-3.11, 0.009, 7.97], [-4.704, 2.745, 7.957], [-1.55, 2.735, 7.99], [-6.342, -0.044, 9.826], [-7.729, 2.67, 9.834], [-4.75, 2.788, 9.863], [-1.519, 2.76, 9.906], [-3.068, 0.032, 9.889], [-7.816, 0.894, 10.584], [-6.277, -1.787, 10.651], [-4.761, 0.894, 10.706], [-1.376, 0.869, 10.872], [-3.146, 3.606, 10.938], [-7.536, -0.716, 13.098], [-7.48, 1.969, 13.108], [-4.888, -0.653, 13.175], [-2.244, -0.605, 13.297], [-2.311, 2.104, 13.292], [-4.892, 2.074, 13.262], [-6.226, 0.65, 15.362], [-0.965, 0.686, 15.397], [-3.6, 3.438, 15.416], [-6.217, -2.069, 15.341], [-0.974, 3.409, 15.405], [-3.596, 0.715, 15.421], [-7.525, -0.681, 17.626], [-2.274, -0.661, 17.624], [-4.904, 2.048, 17.617], [-4.908, -0.675, 17.622], [-7.519, 2.044, 17.634], [-2.276, 2.058, 17.632], [-6.207, 0.67, 19.844], [-0.968, 0.707, 19.873], [-3.587, 3.414, 19.793], [-6.213, -2.054, 19.903], [-0.96, 3.429, 19.915], [-3.588, 0.691, 19.829]]}}], "run_times": ["structure search with the learned potential PET-MAD (126 atoms): 669 s on 16 vCPUs (AMD EPYC).", "r²SCAN relaxation in our DFT code (126 atoms): 227 s on 16 vCPUs (AMD EPYC).", "r²SCAN single point in our DFT code (126 atoms): 369 s on 16 vCPUs (AMD EPYC)."]}